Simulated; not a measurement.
{"formula": "CaSn2O5", "space_group": "P-1", "property": "Seebeck coefficient against doping and temperature", "of": {"carriers": "electrons"}, "method": {"name": "Boltzmann equation at a constant relaxation time, on r²SCAN's bands with spin–orbit coupling", "program": "The DFT code and BoltzTraP2 26.3.1", "known_error": "In our only tests with gaps over 1 eV in r²SCAN, on three oxides and TiCoSb, whose gaps reach 2.2 eV, it fell short of all 14 measured coefficients, typically by a third."}, "notes": ["BoltzTraP2 interpolated the bands from 270 k-points that symmetry leaves distinct, and misses further points near the edges by about 2 meV.", "Each mass is that of one parabolic band with as many electrons and the same conductivity or Seebeck coefficient.", "The values without an axis are for grains of all orientations side by side. In so low a symmetry the axes are the conductivity's principal ones, which are found anew at each doping and temperature.", "While one sign of carrier conducts, the coefficient depends on how the relaxation time changes with energy, and not on its length. The second set of values has scattering in proportion to the density of states, which in doped crystals missed measurements by more, nearly always falling short, and sometimes had the wrong sign.", "The highest power factor is sought among the dopings of 10¹⁷ to 10²¹ per cm³ that give the coefficient the carriers' own sign, and leave the Fermi level within 0.5 eV of the gap.", "Doping only moves the Fermi level in the static crystal's bands, which is crude at 10²¹ per cm³. Phonon drag and polarons are left out, and whether the crystal can be so doped or so heated isn't calculated.", "The remaining notes are on the crystal's structure and ground state.", "The gap of an oxide of Zn, Cd, In or tetravalent Sn in r²SCAN is often half the real one."], "caution": "Some of these results are doubtful; see the notes after them.", "values": {"net_doping_per_cm3": [1e+18, 1e+19, 1e+20, 1e+21], "seebeck_coefficient_microvolt_per_K": {"300 K": [-353, -168, -48, null], "600 K": [-443, -250, -92, null], "900 K": [-498, -302, -128, null]}, "seebeck_coefficient_with_scattering_by_density_of_states_microvolt_per_K": {"300 K": [-303, -128, -28, null], "600 K": [-393, -203, -57, null], "900 K": [-445, -251, -86, null]}, "seebeck_coefficient_by_axis_microvolt_per_K": {"best conducting": {"300 K": [-353, -168, -48, null], "600 K": [-444, -251, -92, null], "900 K": [-498, -303, -130, null]}, "second": {"300 K": [-353, -168, -48, null], "600 K": [-444, -251, -92, null], "900 K": [-498, -303, -129, null]}, "third": {"300 K": [-352, -168, -47, null], "600 K": [-442, -249, -90, null], "900 K": [-496, -300, -126, null]}}, "conductivity_over_relaxation_time_1e18_per_ohm_m_s": {"300 K": [0.082, 0.81, 7.5, null], "600 K": [0.079, 0.79, 7.4, null], "900 K": [0.076, 0.76, 7.2, null]}, "conductivity_over_relaxation_time_by_axis_1e18_per_ohm_m_s": {"best conducting": {"300 K": [0.088, 0.87, 8.1, null], "600 K": [0.085, 0.85, 8.0, null], "900 K": [0.082, 0.82, 7.8, null]}, "second": {"300 K": [0.084, 0.83, 7.6, null], "600 K": [0.081, 0.8, 7.5, null], "900 K": [0.078, 0.77, 7.3, null]}, "third": {"300 K": [0.075, 0.74, 6.7, null], "600 K": [0.072, 0.71, 6.6, null], "900 K": [0.069, 0.68, 6.4, null]}}, "fermi_level_above_the_conduction_band_bottom_eV": {"300 K": [-0.04, 0.04, 0.22, null], "600 K": [-0.14, -0.01, 0.21, null], "900 K": [-0.25, -0.07, 0.19, null]}, "conductivity_mass_in_electron_masses": {"300 K": [0.34, 0.35, 0.38, null], "600 K": [0.36, 0.36, 0.38, null], "900 K": [0.37, 0.37, 0.39, null]}, "seebeck_mass_in_electron_masses": {"300 K": [0.33, 0.34, 0.35, null], "600 K": [0.34, 0.34, 0.35, null], "900 K": [0.34, 0.35, 0.35, null]}, "highest_power_factor_over_relaxation_time_1e10_W_per_m_K2_s": {"300 K": 2.4, "600 K": 6.6, "900 K": 12}, "doping_at_that_power_factor_per_cm3": {"300 K": 2e+19, "600 K": 5e+19, "900 K": 9e+19}, "seebeck_coefficient_at_that_power_factor_microvolt_per_K": {"300 K": -134, "600 K": -134, "900 K": -136}, "gap_of_these_bands_eV": 2.5}, "structure": {"cell": {"a": 5.417, "b": 6.108, "c": 7.461, "alpha": 108.29, "beta": 92.13, "gamma": 114.24}, "sites": [["Ca", "2i", 0.3464, 0.7024, 0.2499], ["Sn", "1a", 0, 0, 0], ["Sn", "1b", 0, 0, 0.5], ["Sn", "2i", 0.3706, 0.7363, 0.7628], ["O", "2i", 0.0256, 0.669, 0.871], ["O", "2i", 0.2032, 0.0309, 0.2626], ["O", "2i", 0.263, 0.8581, 0.5656], ["O", "2i", 0.3036, 0.371, 0.6477], ["O", "2i", 0.407, 0.1786, 0.9767]], "relaxed_in": "r²SCAN", "starting_structure": "a guess, made by putting other elements into another crystal's structure, and relaxing or resizing it with learned potentials"}, "ground_state": {"method": "r²SCAN", "program": "dft", "energy_above_hull_meV_per_atom": 68, "magnetic_order": "none"}, "notes_on_the_results": {"notes": ["The bands have a gap of 2.50 eV, against a gap of 2.50 eV without spin–orbit coupling.", "Within 0.3 eV of their bottom, the conduction bands have minima at Γ (one valley).", "A null Seebeck coefficient at one doping is where the Fermi level would lie over 0.5 eV beyond the gap, which wasn't calculated.", "The remaining notes are on the crystal's structure and ground state.", "Learned potentials relaxed some other structures of this formula and put them higher, and DFT didn't calculate them, so one may still be lower."]}, "run_times": {"this_property": ["r²SCAN+SOC single point with band energies, 3 runs (16 atoms, 60 k-points): from 29 s (bands at 62 k-points) to 46 s (bands at 148 k-points) on 16 vCPUs (AMD EPYC), summing to 1.9 min.", "BoltzTraP2, band interpolation and Boltzmann transport (16 atoms, 14 bands, 270 irreducible k-points): 10 s on 4 vCPUs (AMD EPYC).", "BoltzTraP2, band interpolation and search for valleys (16 atoms, 14 bands, 270 irreducible k-points): 5 s on 4 vCPUs (AMD EPYC).", "Together these used 31 vCPU-minutes."]}}